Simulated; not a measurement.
{"formula": "CeAgF5", "space_group": "C2/c", "property": "effective masses", "method": {"name": "r²SCAN without spin–orbit coupling or phonons, as the bare bands' conductivity masses, averaged over each edge's carriers at 300 K", "program": "The DFT code and BoltzTraP2 26.3.1"}, "notes": ["A carrier's mass is the harmonic mean over directions.", "The distance to the next band is the least at one k-point, among the states within 0.1 eV of the edge.", "Values are capped at 50 mₑ. A heavier mass is only rough, and the interpolation's noise can make it far too light.", "Coordinates of k are in the reciprocal axes of the conventional cell.", "The remaining notes are on the crystal's structure and ground state.", "r²SCAN puts Cu's and Ag's filled d levels too high, so such a compound's gap is typically 1 to 2 eV too narrow, and can close."], "caution": "Some of these results are doubtful; see the notes after them.", "values": {"electron_mass_mₑ": "over 50", "electron_masses_by_direction_mₑ": {"along c": "over 50", "normal to the bc plane": "over 50", "along b": "over 50"}, "electron_density_of_states_mass_mₑ": "over 50", "conduction_bottom_at": "zone-boundary point k = (0.5, 0.5, 0)", "distance_to_the_next_conduction_band_eV": 0.0, "hole_mass_mₑ": 14, "hole_masses_by_direction_mₑ": {"at 4° from the normal to the bc plane": 6.9, "at 4° from c": 18, "along b": "over 50"}, "hole_density_of_states_mass_mₑ": 13, "effective_density_of_valence_states_at_300_K_per_cm3": 1.1e+21, "valence_top_at": "zone-boundary point k = (1, 0, 0)", "distance_to_the_next_valence_band_eV": 0.0}, "structure": {"cell": {"a": 9.705, "b": 6.948, "c": 8.854, "beta": 116.82}, "sites": [["Ag", "4e", 0, 0.4704, 0.25], ["Ce", "4a", 0, 0, 0], ["F", "4e", 0, 0.0835, 0.25], ["F", "8f", 0.0412, 0.2938, 0.9674], ["F", "8f", 0.241, 0.0589, 0.632]], "relaxed_in": "r²SCAN", "starting_structure": "a calculated one from the Alexandria database"}, "ground_state": {"method": "r²SCAN", "program": "dft", "energy_above_hull_meV_per_atom": 99, "magnetic_order": "none"}, "notes_on_the_results": {"notes": ["The conduction band comes within 0.02 eV of its bottom at the zone-boundary point k = (1, 0, 0) too.", "Electrons, whose edge lies at the zone-boundary point k = (0.5, 0.5, 0): 1100 mₑ along c, 34000 normal to the bc plane and 37000 along b, with a harmonic mean of 3200. Their band comes within 0.02 eV of that edge at the zone-boundary point k = (1, 0, 0), where the gap counts as direct. Their density-of-states mass, with all bands and valleys, is 63 mₑ. At the edge's own wavevector, the next band lies 0.01 eV higher. Among the states within 0.1 eV of the edge, that vertical distance falls to zero.", "Holes, whose edge lies at the zone-boundary point k = (1, 0, 0): 6.92 mₑ at 4° from the normal to the bc plane, 18.3 at 4° from c and 50 along b, with a harmonic mean of 13.7. Their density-of-states mass, with all bands and valleys, is 12.6 mₑ. At the edge's own wavevector, the next band lies 0.13 eV lower. Among the states within 0.1 eV of the edge, that vertical distance falls to zero.", "The gap of these bands, 0.91 eV, is well under HSE06's with spin–orbit coupling, 2.27, so their edges may be other states than the real ones, or have other shapes.", "The conduction band may be cerium's 4f, which r²SCAN misplaces."], "on_the_method": {"known_error": "We have no test on bands as narrow as its electrons' and holes', whose masses depend strongly on the functional, and whose real carriers often hop as small polarons."}}, "run_times": {"this_property": ["r²SCAN single point with band energies, 4 runs (14 atoms, 98 k-points): from 9 s (bands at 57 k-points) to 23 s (bands at 320 k-points) on 16 vCPUs (AMD EPYC), summing to 73 s.", "r²SCAN single point with band energies (14 atoms, 98 k-points, bands at 1 k-point): 28 s on 4 vCPUs (Intel Xeon).", "BoltzTraP2, band interpolation and Boltzmann transport (14 atoms, 12 bands, 314 irreducible k-points): 7 s on 4 vCPUs (AMD EPYC).", "Together these used 22 vCPU-minutes."]}}